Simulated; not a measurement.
{"formula": "Ag5(PO4)Se", "space_group": "P4/nmm", "property": "point defect", "of": {"defect": "interstitial Ag"}, "method": {"name": "DD-RSH-CAM supercell at one k-point, with the atoms held where r²SCAN left them after a search in PBEsol, and corrected for its size", "program": "VASP 6.6.1, with our DFT code for the band gap and the permittivities, and pydefect 0.10.1 for the correction"}, "notes": ["Charges from +3 to −1 were calculated, in a supercell of 66 atoms whose images lie 9.7 Å apart. There, at one mean-value k-point, away from Γ, VASP relaxed nine defect structures with PBEsol, and then, with r²SCAN, the best at each charge that the defect held. A relaxation stops, often at its first step in the second functional, once it is predicted to gain under 4 meV more in the first or 8 meV in the second, and that gain is counted. One that runs out of steps may have up to 50 meV left. The size correction (after Kumagai and Oba) uses a static permittivity of 10.4 to 15.1 by axis.", "VASP then ran DD-RSH-CAM on three of the defect's structures and on the perfect cell, with the atoms held. Those are the states that were stable in r²SCAN or might become so, with any other spin that lay lowest in PBEsol but that neither of the two could hold, and the hybrid hasn't tested any other charge. The valence-band top is the perfect cell's highest level, moved by r²SCAN's step from its k-point to the true top, and the gap of 1.9 eV is DD-RSH-CAM's by our DFT code. DD-RSH-CAM's share of exact exchange falls from 100% at short range to 16% at long range, which is the inverse of the crystal's electronic permittivity, and is half way between at 0.4 Å.", "Where Ag has a partly filled d or f shell, its levels are less sure, since its structures and spins come from semilocal functionals, and a hybrid too can misplace such a shell.", "Each charge's spin was chosen at a k-point that splits degenerate levels, and in PBEsol unless another came close there, so a higher one may be the true one. Only its likeliest places were calculated, so a lower one may have been missed. Only the nearest neighbours are listed, so longer bonds may be left out.", "In our tests on nine oxides of Zn, Cd or main-group metals, DD-RSH-CAM's gap was always wider than the measured one, by 0.7 eV on average. So this gap may be too wide, and levels may lie nearer one edge or both than is given.", "The remaining notes are on the crystal's structure and ground state.", "r²SCAN puts Cu's and Ag's filled d levels too high, so such a compound's gap is typically 0.8 to 1.5 eV too narrow, and can close."], "caution": "Some of these results are doubtful; see the notes after them.", "structure": {"origin_choice": 2, "cell": {"a": 6.872, "c": 7.29}, "sites": [["Ag", "2c", 0.25, 0.25, 0.0308], ["Ag", "8j", 0.032, 0.032, 0.3053], ["P", "2a", 0.75, 0.25, 0], ["O", "8i", 0.25, 0.5656, 0.8775], ["Se", "2c", 0.25, 0.25, 0.5082]], "relaxed_in": "r²SCAN", "starting_structure": "a calculated one from the Materials Project"}, "values": {"host_band_gap_eV": 1.86, "stable_charges": [1, 0], "transition_levels": [{"charges": "+1/0", "above_valence_band_eV": null, "below_conduction_band_eV": null}]}, "ground_state": {"method": "r²SCAN", "program": "our DFT code", "energy_above_hull_meV_per_atom": 0, "magnetic_order": "none"}, "notes_on_the_results": {"notes": ["A carrier that is widely spread in r²SCAN isn't shown to be localised in the hybrid. In so small a cell its exchange with itself and the size correction then make its level too deep, so that isn't settled.", "As the Fermi level rises through the gap, the defect's charge goes from +1 to 0. (+1/0) isn't settled, and came out 1.80 eV above the valence-band top and 0.06 eV below the conduction-band bottom. No negative state was found to be stable in the gap (though the crossing (0/−1) lies only 0.21 eV inside the conduction band).", "Counting from the valence-band top, the study from r²SCAN's energies, in HSE06's gap of 1.4 eV, has (+1/0) shallow, about 0.023 eV from the conduction-band bottom by a hydrogen-like model.", "At a charge of +1, it has 8 Ag at 2.88 Å, 4 O at 3.03 Å and 4 Se at 3.45 Å. At a charge of 0, with one unpaired electron and 52% of the atoms' spin on one Ag and four Se, it has 8 Ag at 2.86 Å, 4 O at 3.05 to 3.09 Å and 1 Se at 3.48 Å."], "on_the_method": {"known_error": "This sort of defect wasn't checked systematically, but donors' levels deeper than 0.1 eV were 0.4 eV from measured ones on average, and anion vacancies' 0.2 eV."}}, "run_times": {"this_property": ["Our DFT code, r²SCAN DFPT permittivity and Born charges with their ground state (22 atoms, 5×5×5 k-mesh, 8×8×8 k-mesh for the density and further k-points of its own for the field's response): 5.5 min on 16 vCPUs (Intel Xeon).", "Our DFT code, RPA@r²SCAN dielectric matrix at one q-point with its ground state (22 atoms, 2 k-points, 1,436 empty bands, 150 eV screening cutoff): 49 s on 16 vCPUs (Intel Xeon).", "Our DFT code, DD-RSH-CAM single point (22 atoms, 54 k-points): 3.3 min on 16 vCPUs (AMD EPYC).", "Our DFT code, DD-RSH-CAM's screened stand-in single point with band energies (22 atoms, 54 k-points, bands at 1 k-point): 3.7 min on 16 vCPUs (Intel Xeon).", "Our DFT code, r²SCAN single point (22 atoms, 36 k-points): 24 s on 4 vCPUs (Intel Xeon).", "Our DFT code, HSE06 single point with band energies (22 atoms, 54 k-points, bands at 1 k-point): 3.4 min on 16 vCPUs (Intel Xeon).", "Our DFT code, r²SCAN single point with band energies (22 atoms, 54 k-points, bands at 4 k-points): 37 s on 4 vCPUs (Intel Xeon).", "Our DFT code, r²SCAN DFPT Γ-point phonons, permittivity and Born charges with their ground state (22 atoms, 5×5×5 k-mesh, 8×8×8 k-mesh for the density and further k-points of its own for the field's response): 18 s on one H100 GPU.", "pydefect, finite-size charge corrections, 12 runs: 2 to 3 s each on 4 vCPUs, summing to 25 s.", "Its runs, timed or not, include those on the perfect crystal, and the semilocal search for the defect's structures."]}}